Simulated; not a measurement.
{"formula": "La3Nb2N5Se2", "space_group": "I4/mmm", "property": "surface energy and work function", "of": {"face": "(1 0 1)", "terminations": ["NbN, with N at 0.35 Å beneath it as cut", "Se, with La at 0.56 Å beneath it as cut"]}, "method": {"name": "r²SCAN on a slab", "program": "dft", "known_error": "In our r²SCAN tests, work functions were 0.2 eV too low on average and up to 0.7 (37 faces of 16 crystals), and five elements' mean surface energies within 21% of measurement; compounds' are untested."}, "notes": ["The surface stress is rough: in our test on one face of a metal, it went from 0.8 to 1.9 N/m with the mesh and the thickness.", "The cut breaks 11.9 La–N (2.68 to 2.97 Å), 8.0 La–Se (3.08 Å), 4.0 Nb–N (2.07 Å) and 2.0 Nb–Se (2.91 Å) bonds per nm², for the two new faces together.", "The slab's two sides differ, so its energy and stress are their means, and any pair of numbers is in the order of the terminations.", "The slab is bare and stoichiometric. A learned potential (PET-OMat) chose its cut and starting positions, from which r²SCAN relaxed it, with its middle held. A reconstruction may have been missed, and no other thickness was tried."], "caution": "Some of these results are doubtful; see the notes after them.", "values": {"mean_surface_energy_J_per_m2": 1.16, "work_function_eV": null, "mean_tensile_surface_stress_averaged_over_directions_N_per_m": 1.7, "outer_atoms_move_out_from_slab_middle_A": [{"N": -0.01, "Nb": -0.23}, {"Se": 0.17}]}, "structure": {"cell": {"a": 4.118, "c": 24.051}, "sites": [["La", "2a", 0, 0, 0], ["La", "4e", 0, 0, 0.1608], ["Nb", "4e", 0, 0, 0.419], ["N", "2b", 0, 0, 0.5], ["N", "8g", 0, 0.5, 0.0891], ["Se", "4e", 0, 0, 0.2979]], "relaxed_in": "r²SCAN", "starting_structure": "a calculated one from the Alexandria database", "slab": {"atoms": 36, "thickness_A": 12.2, "surface_cell": {"a": 4.12, "b": 12.37, "gamma": 99.6}}}, "ground_state": {"method": "r²SCAN", "program": "dft", "energy_above_hull_meV_per_atom": 0, "magnetic_order": "none"}, "notes_on_the_results": {"notes": ["The crystal has next to no gap, but the slab has one of 0.90 eV, and its Fermi level is taken at the middle of that. So its levels are unreliable, and aren't given as values.", "Relaxed in a learned potential, the crystal itself gains a little by distorting, which may have lowered this surface energy by up to 0.07 J/m².", "Another cut of this face gives 1.07 J/m².", "The remaining notes are on the crystal's structure and ground state.", "In r²SCAN, a gap as narrow as this crystal's is often half the real one, or less."]}, "run_times": {"this_property": ["The learned potential PET-OMat, first guess at the structure, which DFT may not use (12 atoms): 14 s on 4 vCPUs (AMD EPYC).", "The learned potential PET-OMat, screening and relaxations of candidate slabs, 4 runs (at most 112 atoms): from 83 s (1 face) to 6.3 min (12 faces) on 16 vCPUs (AMD EPYC), summing to 14 min.", "r²SCAN relaxation in a fixed cell, 5 runs (cell with vacuum, 7 steps): from 78 s to 3.1 min (both of those: 36 atoms, 27 k-points) on 16 vCPUs, summing to 10 min.", "r²SCAN single point, 10 runs: from 36 s (12 atoms, 1,150 k-points) to 3.1 min (36 atoms, 56 k-points, cell with vacuum) on 16 vCPUs, summing to 15 min.", "r²SCAN single point with band energies, 5 runs (cell with vacuum): from 1.8 min (48 atoms, 50 k-points, bands at 18 k-points) to 3.2 min (72 atoms, 28 k-points, bands at 17 k-points) on 16 vCPUs, summing to 12 min.", "Together these used 14 vCPU-hours.", "These runs were for 5 cuts of its faces together."]}}